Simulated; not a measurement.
{"formula": "Ti4CN3", "space_group": "Pm-3m", "property": "core-level binding energy in X-ray photoemission", "of": {"line": "N 1s"}, "method": {"name": "HSE06 without the valence electrons' spin–orbit coupling, with a core electron lifted to the Fermi level on one atom in a supercell of 64 atoms, and the valence electrons relaxed (ΔSCF)", "program": "dft", "known_error": "In our tests without moments, this calculation in HSE06 missed 25 measured lines of B to Ti by 0.45 eV on average, mostly on the low side."}, "notes": ["The energies are the calculation's own, with no measured line to set their scale. In the supercell, the DFT code's search for a lower state of the electrons was off. Satellites, vibrations and surfaces are left out."], "values": {"binding_energy_from_the_fermi_level_eV": 396.86, "counted_from": "the Fermi level"}, "structure": {"cell": {"a": 4.254}, "sites": [["Ti", "1a", 0, 0, 0], ["Ti", "3c", 0, 0.5, 0.5], ["C", "1b", 0.5, 0.5, 0.5], ["N", "3d", 0.5, 0, 0]], "relaxed_in": "r²SCAN", "starting_structure": "an ordered model of a disordered alloy, made by putting other elements into a structure from the Materials Project or the Crystallography Open Database and relaxing it with the learned potential PET-OMat"}, "ground_state": {"method": "r²SCAN", "program": "dft", "energy_above_hull_meV_per_atom": 5, "magnetic_order": "none"}, "notes_on_the_results": {"notes": ["The same calculation in plain r²SCAN gives 397.13 eV. Part of that difference is the core's own, and alike in all of the element's crystals."]}, "run_times": {"this_property": ["HSE06 single point (8 atoms, 432 k-points): 38 s on 16 vCPUs (AMD EPYC).", "HSE06 ΔSCF core-level binding energy from a ground state and a spin-polarised core-hole run (64 atoms, 54 k-points): 32 min on 32 vCPUs (AMD EPYC).", "r²SCAN single point (8 atoms, 432 k-points): 6 s on 4 vCPUs (AMD EPYC).", "r²SCAN ΔSCF core-level binding energy from a ground state and a spin-polarised core-hole run (64 atoms, 54 k-points): 66 s on 16 vCPUs (AMD EPYC).", "Together these used 17 vCPU-hours."]}}